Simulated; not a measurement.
{"fragment": "Cp", "formula": "C5H5", "abbreviations": {"Cp": "cyclopentadienyl, C5H5"}, "face": "tetragonal MoSi₂(110)", "about": "Part of a network of reactions for the thermal atomic layer deposition of MoSi2 on itself. The slab was cut from the crystal at rev-vdW-DF2's lattice (a = 3.215, c = 7.867 Å), and is 6.8 Å thick, with its lowest 50% of atoms held and Mo and Si outermost. In rev-vdW-DF2 its surface energy is 8% above that of the lowest face that was tried, (112), at chemical potentials midway between those of the film's equilibria with its two neighbouring solids. In rev-vdW-DF2's tests of this slab with Cl, CO and an adatom, a finer k-mesh than the energies' moved an energy of adsorption by up to 0.005 eV (0.2%), a wider cell (where the site was the same) by 0.007 eV (0.3%), and more held layers by 0.04 eV (2.1%), where the percentages are of those energies' mean size. The film is taken to be this form of the crystal, though it may grow in another, or be amorphous.", "method": "Plane-wave PAW DFT. rev-vdW-DF2 made the structures and vibrations, from starts that learned potentials proposed, and r²SCAN+rVV10, optB88-vdW and RPBE are single points on those structures. optB88-vdW is close kin to rev-vdW-DF2, so their agreement shows little, and RPBE has no dispersion, so it binds large fragments too weakly. A star marks what is adsorbed. Each fragment is alone in its cell on a clean face, where a film that grows is crowded and rough. Energies are electronic, with no zero-point energy unless they say so. The slab is Mo28Si56, with its lowest 42 atoms held, in a cell of 1.25 nm² by 22.5 Å, with a dipole correction. Its k-mesh is 2×2 shifted for structures and 3×3 for energies, which are extrapolated from a Gaussian smearing of 0.2 eV. Each energy had a search for lower electronic states. rev-vdW-DF2's also tested for a magnet, and the other methods have spin only where it found one. Free molecules and solids were relaxed in rev-vdW-DF2 too, in cells and meshes of their own, and each method has one cutoff for them and the slab. Atoms count as bonded within 1.22 times the sum of their covalent radii plus 0.1 Å, and hollows of different stacking aren't told apart. Wavenumbers are with the slab held still, so by the reduced mass the stretch of a bond to one of its atoms is too low, by up to about half where that atom is much the lighter.", "search": "The learned potential PET-MAD relaxed 112 starts, which were made by docking it at random sites. It then tried 96 changes to the lowest. Another learned potential relaxed 144 more starts. DFT relaxed 5 of the proposed structures.", "known_errors": ["Against 9 binding energies of H, O and small molecules on Ru, Rh and Ir, derived from measurements, the mean absolute error was 0.33 eV (29% of the mean size) in rev-vdW-DF2, 0.49 (43%) in r²SCAN+rVV10, 0.33 (29%) in optB88-vdW and 0.29 (25%) in RPBE. In rev-vdW-DF2, all of them were too strong. RPBE's error is mostly that of NH₃ and two alkanes, which it binds too weakly or not at all. In rev-vdW-DF2, 7 differences between them of over 0.2 eV (0.61 on average) were 25% off, and 100% had the right sign. So rev-vdW-DF2 missed our pass mark (0.2 eV and 25%, with differences under 50% off and 85% right in sign). Trends between faces are barely tested. No measured case had a halogen, a precursor or a large ligand, or was on Mo or a compound.", "A random 75 early fragments were searched again, about three times as hard and from another seed. In rev-vdW-DF2 that found a state over 0.1 eV lower (3% of a mean formation energy) in 6 of them, by at most 0.8 eV. The larger ones among them had had about 50 to 65 starts on PET-MAD, where later ones have 112."], "formation_energy_eV": {"reaction": "5 CH4(g) → (Cp)* + 7.5 H2(g)", "rev-vdW-DF2": 4.83, "r²SCAN+rVV10": 5.55, "optB88-vdW": 4.91, "RPBE": 6.64, "range": "1.81 eV, 33% of their mean size (0.72 eV without RPBE)", "signs": "agree"}, "in_rev-vdW-DF2": {"bonded": "C to 1 Mo (×3); C to 1 Si (×2)", "bonds_to_the_slab_Å": {"C1–Mo(s)": [2.42], "C3–Mo(s)": [2.33], "C5–Mo(s)": [2.42], "C7–Si(s)": [1.96], "C9–Si(s)": [1.96]}, "own_bonds_Å": {"C1–C3": 1.42, "C3–C5": 1.42, "C5–C7": 1.51, "C1–C9": 1.51, "C7–C9": 1.56}, "bader_charge_e": -1.42, "bader_charges_e": {"C1": -0.18, "C3": -0.12, "C5": -0.18, "C7": -0.55, "C9": -0.55}, "work_function_eV": {"clean": 4.45, "with_it": 3.99}, "d_band_centre_of_the_bonded_atoms_when_clean_eV": -0.11, "largest_move_of_a_slab_atom_Å": 0.3, "poses_and_their_eV_above_it_on_the_structures_mesh": [["C to 1 Mo (×3); C to 1 Si (×2)", 0.0], ["C to 1 Mo (×5)", 0.02], ["C to 1 Mo and 1 Si (×2); C to 1 Mo", 0.21], ["C to 1 Mo (×2); C to 1 Si", 0.21]], "structure_Å": "C1 0.00 0.00 2.13; H2 -0.93 0.50 2.42; C3 1.27 0.53 2.43; H4 1.47 1.53 2.83; C5 2.26 -0.44 2.12; H6 3.30 -0.32 2.41; C7 1.62 -1.79 1.94; H8 1.91 -2.53 2.71; C9 0.09 -1.49 1.94; H10 -0.47 -2.07 2.70; Mo(s) 1.25 0.45 0.10; Si(s) 2.11 -2.45 0.16; Si(s) -0.61 -1.92 0.16"}, "run_times": ["a search for a fragment's poses with the learned potential PET-MAD (94 atoms): 861 s on 16 vCPUs (AMD EPYC).", "relaxations with a learned potential, and not DFT (94 atoms): 22 s on one shared H100.", "rev-vdW-DF2 relaxation of a slab, 6 runs (84 to 94 atoms): 23 to 229 s each on 16 vCPUs (AMD EPYC, Intel Xeon).", "rev-vdW-DF2 single point on a slab, with a search for lower electronic states, 4 runs (84 to 94 atoms): 35 to 517 s each on 16 vCPUs (AMD EPYC, Intel Xeon).", "r²SCAN+rVV10 single point on a slab, with a search for lower electronic states, 2 runs (84 to 94 atoms): 133 to 251 s each on 16 vCPUs (AMD EPYC, Intel Xeon).", "optB88-vdW single point on a slab, with a search for lower electronic states, 2 runs (84 to 94 atoms): 39 to 63 s each on 16 vCPUs (AMD EPYC, Intel Xeon).", "RPBE single point on a slab, with a search for lower electronic states, 2 runs (84 to 94 atoms): 61 to 101 s each on 16 vCPUs (Intel Xeon).", "rev-vdW-DF2 force constants of an adsorbate by finite differences in the DFT code, 2 runs (94 atoms): 401 to 681 s each on 16 vCPUs (AMD EPYC, Intel Xeon)."]}